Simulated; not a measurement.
{"formula": "Ag3PdF6", "space_group": "Fmmm", "property": "a calculation that gave no result", "of": {"calculation": "magnetocrystalline anisotropy", "settings": {"functional": "r2SCAN", "self-consistent": false}}, "method": {"name": "magnetocrystalline anisotropy, for the crystal as relaxed in r²SCAN", "program": "dft"}, "notes": ["The remaining notes are on the crystal's structure and ground state.", "r²SCAN can choose the wrong magnetic order, or give one to a crystal that really has none."], "caution": "The crystal's structure or ground state is in some doubt; see the notes after the results.", "structure": {"cell": {"a": 6.893, "b": 8.18, "c": 10.862}, "sites": [["Ag", "4a", 0, 0, 0], ["Ag", "8f", 0.25, 0.25, 0.25], ["Pd", "4b", 0, 0, 0.5], ["F", "8h", 0, 0.263, 0], ["F", "16n", 0.2181, 0, 0.3655]], "relaxed_in": "r²SCAN", "starting_structure": "a calculated one from the Alexandria database"}, "ground_state": {"method": "r²SCAN", "program": "dft", "energy_above_hull_meV_per_atom": 66, "magnetic_order": "antiferromagnetic"}, "notes_on_the_results": {"notes": ["The anisotropy is not settled, since the spins' response to spin–orbit coupling could not be solved in second variation. Self-consistent runs, which don't need that response, weren't made.", "The remaining notes are on the crystal's structure and ground state.", "Another structure of this formula, one from Alexandria in space group P2_1/c, lies 59 meV per atom below the crystal.", "Without a U, the gap in r²SCAN of a compound with moments on an open d shell can be several times too narrow."]}, "run_times": {"this_calculation": ["r²SCAN single point with force-theorem magnetic anisotropy, stopped by an error (20 atoms, 48 k-points, spin-polarised): 34 s on 16 vCPUs (Intel Xeon).", "r²SCAN single point (20 atoms, 48 k-points, spin-polarised): 50 s on 4 vCPUs (Intel Xeon).", "pymatgen, Ewald sums of magnetic dipoles: 1 s on 4 vCPUs (Intel Xeon).", "Together these used 12 vCPU-minutes."]}}